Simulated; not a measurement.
{"formula": "CoPaF6", "space_group": "R-3", "property": "electric field gradients and quadrupole couplings", "method": {"name": "r²SCAN+U (U = 2.3 eV on Co)", "program": "dft", "known_error": "In our tests on 74 crystals, none a known magnet or with a U, 83 quadrupole couplings lay typically 10% from the measured ones, but small ones can be far off, and in four salts with nearly degenerate d orbitals Fe's Mössbauer splittings were mostly 1.6 to 3 times too large."}, "notes": ["The gradients are for atoms at rest. Vzz is the tensor's principal value of largest size. A coupling is the size of eQVzz/h, for the isotope's tabulated quadrupole moment Q (Stone, IAEA, INDC(NDS)-0833, 2021).", "Spin–orbit coupling is left out, which can move the gradients at and beside Pa. In our tests it moved some heavy elements' by next to nothing, and Bi's in Bi₂Se₃ by over half.", "The gradients are those of the magnetic state, whose order, uneven filling of the orbitals or slight distortion can give a site a gradient or an asymmetry that the structure's symmetry forbids. Where it makes a site's atoms differ, the largest is given. An NQR line leaves out the hyperfine field of that order, which would split it.", "The remaining notes are on the crystal's structure and ground state.", "Few compounds of Pa have been made, so a missing competing phase is likelier than usual.", "A partly filled 5f shell has several states in r²SCAN, and a calculation can end in one that is up to 0.1 eV per atom above the lowest, with another gap and another ranking of the magnetic orders.", "r²SCAN puts the filled 5f levels of protactinium too high and the empty ones too low, so the real gap may be much wider than r²SCAN's, as it was by 1.5 to 2 eV in our tests of three dioxides.", "With spin–orbit coupling a gap in r²SCAN+U is usually too narrow, so it needn't be nearer the real one than the gap without.", "r²SCAN+U can choose the wrong magnetic order, or give one to a crystal that really has none."], "caution": "The crystal's structure or ground state is in some doubt; see the notes after the results.", "structure": {"cell": {"a": 5.53, "c": 14.674}, "sites": [["Co", "3a", 0, 0, 0], ["Pa", "3b", 0, 0, 0.5], ["F", "18f", 0.0157, 0.3867, 0.7465]], "relaxed_in": "r²SCAN+U (U = 2.3 eV on Co)", "starting_structure": "a calculated one from the Alexandria database"}, "values": {"sites": {"Co": {"Vzz_1e21_V_per_m2": 9.37, "asymmetry": 0.0, "Vzz_axis": "along c", "isotope": "59Co", "quadrupole_coupling_size_MHz": 95.1, "highest_NQR_line_MHz": 20.4}, "Pa": {"Vzz_1e21_V_per_m2": null}, "F": {"Vzz_1e21_V_per_m2": 5.89, "asymmetry": 0.08}}}, "ground_state": {"method": "r²SCAN+U", "program": "dft", "energy_above_hull_meV_per_atom": 77, "magnetic_order": "ferromagnetic"}, "notes_on_the_results": {"notes": ["In 10²¹ V/m², Vzz comes out as −2.28 (asymmetry 0.00) at Pa. That isn't given as a value, since the f shell may be partly filled, and this calculation can't be relied on for which of its orbitals are filled.", "By Löwdin's projections, Co's d orbitals hold 7.17 electrons, and dxy + dx²−y² − (dxz + dyz)/2 − dz² is +0.35, with z along the axis of Vzz. These counts move charge from anions to cations, so they compare only between sites with like neighbours, and to about 0.03 electron. A positive imbalance makes Vzz more positive, but uneven p orbitals, which aren't counted, often outweigh it.", "The remaining notes are on the crystal's structure and ground state.", "The crystal's relaxation began in space group P-1 with 8 atoms in the primitive cell, and ended within 0.03 Å of the higher symmetry of space group R-3.", "The lowest calculated mixture of competing phases rests on the fitted energy of Co, with which that metal's compounds are usually off by 0.1 eV for each of its atoms, and seldom by over 0.3. Alloys and other metal-rich compounds of Co are left out in r²SCAN+U, and one of them might lower the mixture.", "The ground state's moments on protactinium are the spins alone, without the orbital moments that spin–orbit coupling brings. The real moments on protactinium, and their order, may be quite different, or they may vanish.", "The electrons with a U may settle in several states, and this is the lowest that a search found in this cell."]}, "run_times": {"this_property": ["r²SCAN+U single point with electric field gradients (8 atoms, 384 k-points, spin-polarised): 31 s on 16 vCPUs (Intel Xeon).", "r²SCAN+U single point (8 atoms, 384 k-points, spin-polarised): 28 s on 16 vCPUs (AMD EPYC).", "Together these used 16 vCPU-minutes."]}}